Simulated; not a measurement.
{"formula": "V2CrFe", "space_group": "P4/mmm", "property": "relaxed structure and formation energy", "method": {"name": "r²SCAN", "program": "dft", "known_error": "On magnetic metals in our tests, it missed measured formation enthalpies by 0.08 eV per atom and volumes by 2% on average. Its competing phases and elements may have used any of our builds. Put on one zero, their energies agreed within 0.13 meV per atom in nine of ten, but about one magnetic run in fifty ended in another state."}, "notes": ["A learned potential took the relaxation's first steps, and DFT finished it. No distortion of lower symmetry was looked for, except any that an order of spins or orbitals brings, so the crystal may be unstable against one.", "The hull is built from a list of measured and predicted phases of these elements, in the same method. Most of those were relaxed by a learned potential and then loosely by DFT, which in a few left the potential's cell as it was.", "In our tests the cohesive energies of 22 transition metals missed by 0.4 eV per atom on average, and a compound carries its elements' errors in proportion.", "The states at the Fermi level are averaged over about 0.1 eV.", "The formation energy is relative to bcc V, antiferromagnetic bcc Cr and ferromagnetic bcc Fe.", "r²SCAN puts the magnetic metals Cr, Fe and Co too low in energy beside many of their compounds, so one that has been made can seem unstable, most of all where that element is among its competing phases. In our tests, the formation energies of CoSb, Co₂P, Zr₂Co, HfCo₂, FeGe, FeSi and Cr₃Si lay about 0.1 to 0.2 eV per atom above measured ones, but those of Pt's alloys with Cr or Fe (CrPt₃, FePt, FePt₃ and Fe₃Pt) lay about as far below.", "r²SCAN can give a metal moments that are too large, or that the real one lacks, and can choose the wrong order."], "values": {"formation_energy_eV_per_atom": -0.085, "energy_above_hull_meV_per_atom": 0, "cohesive_energy_eV_per_atom": 4.46, "band_gap_eV": 0.0, "states_at_fermi_level_per_eV_per_atom": 0.46, "unenhanced_sommerfeld_coefficient_mJ_per_K2_per_mol_of_atoms": 1.08, "density_g_per_cm3": 6.86, "volume_Å3_per_atom": 12.69, "magnetic_order": "ferrimagnetic", "kind_of_order_is_decided_in_this_method": true, "net_moment_μB_per_formula_unit": 0.59, "dimensions_of_bonding": 3, "is_polar": false, "nearest_neighbours_Å": {"V–Fe": 2.54, "V–Cr": 2.55}, "neighbours": {"V": "4 Fe at 2.54 Å, 4 Cr at 2.55 Å and 6 V (2 at 2.91 and 4 at 2.95 Å)", "Cr": "8 V at 2.55 Å, 2 Fe at 2.91 Å and 4 Cr at 2.95 Å", "Fe": "8 V at 2.54 Å, 2 Cr at 2.91 Å and 4 Fe at 2.95 Å"}, "lowest_mixture_of_other_formulas": [{"formula": "V3Cr2Fe", "space_group": "P4/mmm", "share_of_atoms": 0.75, "formation_energy_eV_per_atom": -0.057, "structure_is_from": "Alexandria"}, {"formula": "VFe2", "space_group": "I4/mmm", "share_of_atoms": 0.15, "formation_energy_eV_per_atom": -0.127, "structure_is_by_analogy": true}, {"formula": "V3Fe", "space_group": "P4/mmm", "share_of_atoms": 0.1, "formation_energy_eV_per_atom": -0.085, "structure_is_by_analogy": true}], "energy_above_that_mixture_meV_per_atom": -15}, "structure": {"cell": {"a": 2.954, "c": 5.816}, "sites": [["V", "2g", 0, 0, 0.2502], ["Cr", "1c", 0.5, 0.5, 0], ["Fe", "1d", 0.5, 0.5, 0.5]], "relaxed_in": "r²SCAN", "before_relaxation": {"source": "a calculated one from the Open Quantum Materials Database", "space_group": "P4/mmm", "cell": {"a": 2.869, "c": 5.744}, "sites": [["V", "2g", 0, 0, 0.2467], ["Cr", "1c", 0.5, 0.5, 0], ["Fe", "1d", 0.5, 0.5, 0.5]]}}, "notes_on_the_results": {"notes": ["Another structure of this formula, one from the Materials Project in space group Fm-3m, lies 22 meV per atom above the crystal."]}, "run_times": {"relaxation_and_ground_state": ["The learned potential PET-OMat, first guess at the structure, which DFT may not use (4 atoms): 9 s on 4 vCPUs (AMD EPYC).", "r²SCAN single point, 2 runs (4 atoms, spin-polarised): 15 s (192 k-points) and 40 s (512 k-points, light settings) on 4 vCPUs (Intel Xeon).", "r²SCAN relaxation, 2 runs (4 atoms, 810 k-points): 11 s (6 steps) and 22 s (spin-polarised, 7 steps) on 4 vCPUs (Intel Xeon).", "r²SCAN relaxation, 2 runs (4 atoms): 9 s (3,872 k-points, spin-polarised, 4 steps) and 9 s (4,096 k-points, 5 steps) on 16 vCPUs.", "r²SCAN single point, 23 runs (light settings): from 5 s (4 atoms, 576 k-points) to 46 s (8 atoms, 288 k-points, spin-polarised) on 4 vCPUs (Intel Xeon), summing to 6.9 min.", "r²SCAN relaxation, 2 runs (8 atoms, 400 k-points, spin-polarised, 6 steps): 46 to 62 s each on 16 vCPUs (Intel Xeon).", "r²SCAN single point with band energies (4 atoms, 3,872 k-points, bands at 364 k-points, spin-polarised): 11 s on 16 vCPUs (Intel Xeon).", "Together these used 71 vCPU-minutes."]}}